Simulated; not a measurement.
{"formula": "PdIn", "space_group": "Pm-3m", "property": "relaxed structure and ground state", "method": {"name": "AM05", "program": "VASP 6.6.1", "in_general": "The crystal is relaxed with density functional theory in VASP, a plane-wave PAW code, using AM05, a GGA functional, with spin. DFT starts from a learned potential's guess (PET-MAD or PET-OMat) where that lies near the starting structure, and from the starting structure too where the guess goes far. A few collinear magnetic orders are tried wherever a moment survives, and the relaxation keeps the starting symmetry unless such an order lowers it. All this is at 0 K, for perfectly ordered crystals, without zero-point energy, spin–orbit coupling, a Hubbard U or long-range dispersion forces. VASP gives the energies, forces and stresses, and our own optimiser moves the atoms and the cell, with the stress corrected for the finite cutoff."}, "values": {"volume_Å3_per_atom": 17.06, "density_g_per_cm3": 10.77, "formation_energy_eV_per_atom": -0.541, "band_gap_eV": 0.0, "magnetic_order": "none"}, "structure": {"cell": {"a": 3.243}, "sites": [["Pd", "1a", 0, 0, 0], ["In", "1b", 0.5, 0.5, 0.5]], "relaxed_in": "AM05", "starting_structure": "a calculated one from the Materials Project", "before_relaxation": {"space_group": "Pm-3m", "cell": {"a": 3.272}, "sites": [["Pd", "1a", 0, 0, 0], ["In", "1b", 0.5, 0.5, 0.5]]}}, "notes_on_the_results": {"notes": ["Relaxed PdIn: space group Pm-3m, 2 atoms in the primitive cell, 17.06 Å³ per atom, 10.77 g/cm³", "Neighbours: Pd has 8 In at 2.81 Å and 6 Pd at 3.24 Å. In has 8 Pd at 2.81 Å and 6 In at 3.24 Å.", "Formation energy: −0.541 eV per atom, from fcc Pd (space group Fm-3m) and tetragonal In (space group I4/mmm).", "Magnetism: no moments. No lower state came from starting with parallel spins.", "Band gap (AM05): none, so it is a metal. The density of states at the Fermi level, averaged over about 0.1 eV, is 0.33 per eV per atom."]}, "run_times": {"this_calculation": ["VASP, AM05 single point, 3 runs (2 atoms, light settings): from 11 s (1,372 k-points) to 15 s (128 k-points, spin-polarised) on 16 vCPUs (AMD EPYC), summing to 40 s.", "The learned potential PET-OMat, finite-difference Hessian to precondition DFT's relaxation, 2 runs (2 atoms): 6 to 7 s each on 4 vCPUs (Intel Xeon).", "VASP, AM05 relaxation, 2 runs (2 atoms, 3 steps): 35 s (1,372 k-points) and 53 s (3,456 k-points) on 16 vCPUs (AMD EPYC).", "VASP, AM05 single point with band energies (2 atoms, 1,372 k-points, bands at 140 k-points): 22 s on 16 vCPUs (AMD EPYC).", "Together these used 41 vCPU-minutes."]}}